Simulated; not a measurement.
{"formula": "V5P2N", "space_group": "Pbam", "property": "Bader charges", "method": {"name": "r²SCAN, with Bader's analysis of the density", "program": "our DFT code", "known_error": "In our tests on over 100 crystals, our DFT code's and VASP's mean charges of an element differed by 0.01 e in the median, and by about 0.3 e at most, in perchlorates, where our DFT code's match a calculation with all the electrons."}, "notes": ["Sites are numbered by element in the order of the structure's list, and are given only where an element's atoms differ by 0.05 e or more.", "A Bader charge is not an oxidation state: in a salt it's usually smaller, and in an alloy it also counts how the atoms share the space.", "Our own script averages the atoms' charges, and gives any maximum of the density on a bond between two like atoms of a non-metal or metalloid to those atoms.", "Electrons between the atoms, as in an electride, count as an atom's unless the density has a maximum there."], "structure": {"cell": {"a": 6.447, "b": 9.157, "c": 3.097}, "sites": [["V", "2a", 0, 0, 0], ["V", "4g", 0.1312, 0.3063, 0], ["V", "4h", 0.1886, 0.5655, 0.5], ["P", "4h", 0.0848, 0.822, 0.5], ["N", "2c", 0, 0.5, 0]], "relaxed_in": "r²SCAN", "starting_structure": "a calculated one from the Alexandria database"}, "values": {"mean_charges_e": {"V": 1.01, "P": -1.67, "N": -1.72}, "charges_of_unlike_sites_e": {"V1": 0.63, "V2": 1.12, "V3": 1.09}, "mean_basin_volumes_Å3": {"V": 9.7, "P": 16.6, "N": 9.9}}, "ground_state": {"method": "r²SCAN", "program": "our DFT code", "energy_above_hull_meV_per_atom": 24, "magnetic_order": "none"}, "run_times": {"this_property": ["Our DFT code, r²SCAN single point with Bader charges (16 atoms, 480 k-points): 17 s on 16 vCPUs (AMD EPYC)."]}}